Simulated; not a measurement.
{"formula": "Ce2ReC2", "space_group": "Pnma", "property": "Bader charges", "method": {"name": "r²SCAN, with Bader's analysis of the density", "program": "our DFT code", "known_error": "In our tests on over 100 crystals, our DFT code's and VASP's mean charges of an element differed by 0.01 e in the median, and by about 0.3 e at most, in perchlorates, where our DFT code's match a calculation with all the electrons."}, "notes": ["Sites are numbered by element in the order of the structure's list, and are given only where an element's atoms differ by 0.05 e or more.", "A Bader charge is not an oxidation state: in a salt it's usually smaller, and in an alloy it also counts how the atoms share the space.", "Our own script averages the atoms' charges, and gives any maximum of the density on a bond between two like atoms of a non-metal or metalloid to those atoms.", "Electrons between the atoms, as in an electride, count as an atom's unless the density has a maximum there.", "The values leave out spin–orbit coupling.", "The remaining notes are on the crystal's structure and ground state.", "r²SCAN leaves the 4f electron of trivalent Ce at the Fermi level, which can make an insulator a metal. A partly filled 4f shell has several states in r²SCAN, and a calculation can end in one that is up to 0.1 eV per atom above the lowest.", "r²SCAN can give a metal moments that are too large, or that the real one lacks, and can choose the wrong order."], "caution": "The crystal's structure or ground state is in some doubt; see the notes after the results.", "values": {"mean_charges_e": {"Ce": 1.47, "Re": 0.19, "C": -1.56}, "charges_of_unlike_sites_e": {"Ce1": 1.39, "Ce2": 1.55, "C1": -1.62, "C2": -1.5}, "mean_basin_volumes_Å3": {"Ce": 19.5, "Re": 20.7, "C": 13.5}}, "structure": {"cell": {"a": 6.555, "b": 5.301, "c": 10.002}, "sites": [["Ce", "4c", 0.0203, 0.25, 0.2247], ["Ce", "4c", 0.1973, 0.25, 0.5455], ["Re", "4c", 0.232, 0.25, 0.861], ["C", "4c", 0.3223, 0.25, 0.0473], ["C", "4c", 0.4704, 0.25, 0.7433]], "relaxed_in": "r²SCAN", "starting_structure": "a calculated one from the Materials Project"}, "ground_state": {"method": "r²SCAN", "program": "our DFT code", "energy_above_hull_meV_per_atom": 0, "magnetic_order": "antiferromagnetic", "kind_of_order_is_decided_in_this_method": false}, "notes_on_the_results": {"notes": ["The remaining notes are on the crystal's structure and ground state.", "The magnetic order is undecided, since the lowest states are too close to rank with confidence."]}, "run_times": {"this_property": ["Our DFT code, r²SCAN single point with Bader charges (20 atoms, 288 k-points, spin-polarised): 4.9 min on 16 vCPUs (AMD EPYC)."]}}